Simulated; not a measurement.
{"formula": "Rb2AgBi", "space_group": "Cmcm", "property": "band gap", "method": {"name": "HSE06, without phonons or spin–orbit coupling, but for the values that name the coupling", "program": "dft", "known_error": "In our tests on 56 compounds of Tl, Pb or Bi, HSE06 without spin–orbit coupling missed the measured gap by 0.5 eV on average, and was usually too wide."}, "notes": ["The change that spin–orbit coupling makes to the gap is from HSE06 made self-consistent with it.", "In our tests on 16 gaps under 4 eV, HSE06 with the coupling was 0.2 eV narrower than measured on average, and it can be 1 eV narrower in an ionic crystal.", "Coordinates of k are in the reciprocal axes of the conventional cell."], "values": {"band_gap_eV": 1.33, "gap_type": "indirect", "valence_top_at": "zone-boundary point k = (1, 0, 0)", "conduction_bottom_at": "Γ", "least_direct_gap_eV": 1.42, "least_direct_gap_at": "Γ", "band_gap_with_spin_orbit_eV": 1.0, "least_direct_gap_with_spin_orbit_eV": 1.28}, "structure": {"cell": {"a": 11.047, "b": 8.486, "c": 6.56}, "sites": [["Rb", "8g", 0.1706, 0.3453, 0.25], ["Ag", "4a", 0, 0, 0], ["Bi", "4c", 0, 0.7367, 0.25]], "relaxed_in": "r²SCAN+rVV10", "starting_structure": "a calculated one, made by putting other elements into a structure from the Materials Project or the Crystallography Open Database and relaxing it with the learned potential PET-OMat"}, "ground_state": {"method": "r²SCAN+rVV10", "program": "dft", "energy_above_hull_meV_per_atom": 0, "band_gap_eV": 1.14, "band_gap_with_spin_orbit_eV": 0.89, "magnetic_order": "none"}, "run_times": {"this_property": ["HSE06 single point with band energies, 2 runs (8 atoms): 9 s (3×3×3 k-mesh, bands at 2 k-points) and 14 s (60 k-points, bands at 4 k-points) on 16 vCPUs (AMD EPYC).", "HSE06+SOC single point with band energies (8 atoms, 3×3×3 k-mesh, bands at 2 k-points): 68 s on 16 vCPUs (AMD EPYC).", "Together these used 24 vCPU-minutes."]}}